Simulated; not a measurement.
{"formula": "Pt3TeO8", "space_group": "P6_3mc", "property": "Bader charges", "method": {"name": "r²SCAN, with Bader's analysis of the density", "program": "our DFT code", "known_error": "In our tests on over 100 crystals, our DFT code's and VASP's mean charges of an element differed by 0.01 e in the median, and by about 0.3 e at most, in perchlorates, where our DFT code's match a calculation with all the electrons."}, "notes": ["Sites are numbered by element in the order of the structure's list, and are given only where an element's atoms differ by 0.05 e or more.", "A Bader charge is not an oxidation state: in a salt it's usually smaller, and in an alloy it also counts how the atoms share the space.", "Our own script averages the atoms' charges, and gives any maximum of the density on a bond between two like atoms of a non-metal or metalloid to those atoms.", "The values leave out spin–orbit coupling."], "caution": "The crystal's structure or ground state is in some doubt; see the notes after the results.", "values": {"mean_charges_e": {"Pt": 1.59, "Te": 2.38, "O": -0.89}, "charges_of_unlike_sites_e": {"O1": -0.76, "O2": -0.8, "O3": -0.92, "O4": -0.93}, "mean_basin_volumes_Å3": {"Pt": 13.5, "Te": 14.8, "O": 12.2}}, "structure": {"cell": {"a": 6.279, "c": 8.968}, "sites": [["Pt", "6c", 0.1662, 0.8338, 0], ["Te", "2b", "1/3", "2/3", 0.2928], ["O", "2a", 0, 0, 0.1033], ["O", "2b", "1/3", "2/3", 0.896], ["O", "6c", 0.144, 0.856, 0.3797], ["O", "6c", 0.4748, 0.5252, 0.1276]], "relaxed_in": "r²SCAN", "starting_structure": "a calculated one from the Alexandria database"}, "ground_state": {"method": "r²SCAN", "program": "our DFT code", "energy_above_hull_meV_per_atom": 129, "magnetic_order": "none"}, "notes_on_the_results": {"notes": ["The remaining notes are on the crystal's structure and ground state.", "In r²SCAN, a gap as narrow as this crystal's is often half the real one, or less."]}, "run_times": {"this_property": ["Our DFT code, r²SCAN single point with Bader charges (24 atoms, 180 k-points): 44 s on 4 vCPUs (AMD EPYC)."]}}